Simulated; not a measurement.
{"formula": "LaMnInSe3", "space_group": "Cmcm", "property": "electric field gradients and quadrupole couplings", "method": {"name": "r²SCAN+rVV10", "program": "dft", "known_error": "In our tests on 74 crystals, none a known magnet or with a U, 83 quadrupole couplings lay typically 10% from the measured ones, but small ones can be far off, and in four salts with nearly degenerate d orbitals Fe's Mössbauer splittings were mostly 1.6 to 3 times too large."}, "notes": ["The gradients are for atoms at rest. Vzz is the tensor's principal value of largest size. A coupling is the size of eQVzz/h, for the isotope's tabulated quadrupole moment Q (Stone, IAEA, INDC(NDS)-0833, 2021). A site's number counts its element's sites in the structure's order.", "Spin–orbit coupling is left out, which can move the gradients at and beside In. In our tests it moved some heavy elements' by next to nothing, and Bi's in Bi₂Se₃ by over half.", "The gradients are those of the magnetic state, whose order, uneven filling of the orbitals or slight distortion can give a site a gradient or an asymmetry that the structure's symmetry forbids. Where it makes a site's atoms differ, the largest is given. An NQR line leaves out the hyperfine field of that order, which would split it.", "The remaining notes are on the crystal's structure and ground state.", "Without a U, the gap in r²SCAN+rVV10 of a compound with moments on an open d shell can be several times too narrow.", "r²SCAN+rVV10 can choose the wrong magnetic order, or give one to a crystal that really has none."], "caution": "Some of these results are doubtful; see the notes after them.", "structure": {"cell": {"a": 4.315, "b": 13.798, "c": 11.635}, "sites": [["La", "4a", 0, 0, 0], ["Mn", "4c", 0, 0.4606, 0.25], ["In", "4c", 0, 0.7517, 0.25], ["Se", "4c", 0, 0.0638, 0.25], ["Se", "8f", 0, 0.3616, 0.0713]], "relaxed_in": "r²SCAN+rVV10", "starting_structure": "a calculated one from the Open Quantum Materials Database"}, "values": {"sites": {"La": {"Vzz_1e21_V_per_m2": 7.3, "asymmetry": 0.18, "isotope": "139La", "quadrupole_coupling_size_MHz": 36.4, "highest_NQR_line_MHz": 7.77}, "Mn": {"Vzz_1e21_V_per_m2": -3.2, "asymmetry": 0.46, "isotope": "55Mn", "quadrupole_coupling_size_MHz": 25.5, "highest_NQR_line_MHz": 7.37}, "In": {"Vzz_1e21_V_per_m2": -1.8, "asymmetry": 0.81, "Vzz_axis": "along a", "isotope": "115In", "quadrupole_coupling_size_MHz": 33.6, "highest_NQR_line_MHz": 5.29}, "Se1": {"Vzz_1e21_V_per_m2": -7.91, "asymmetry": 0.9}, "Se2": {"Vzz_1e21_V_per_m2": 6.53, "asymmetry": 0.4}}}, "ground_state": {"method": "r²SCAN+rVV10", "program": "dft", "energy_above_hull_meV_per_atom": 118, "magnetic_order": "antiferromagnetic"}, "notes_on_the_results": {"notes": ["By Löwdin's projections, In's p orbital along the axis of Vzz holds 0.34 electrons, and the two across it 0.32 each on average. These counts move charge from anions to cations, so they compare only between sites with like neighbours, and to about 0.03 electron. In our tests an imbalance of under 0.2 electron followed the gradient poorly.", "Where the asymmetry is near 1, Vzz's sign and axis say little."]}, "run_times": {"this_property": ["r²SCAN+rVV10 single point with electric field gradients (24 atoms, 60 k-points, spin-polarised): 2.2 min on 16 vCPUs (Intel Xeon).", "r²SCAN+rVV10 single point (24 atoms, 60 k-points, spin-polarised): 1.7 min on 16 vCPUs (AMD EPYC).", "Together these used 62 vCPU-minutes."]}}